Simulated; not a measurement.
{"formula": "Ba2PbO3", "space_group": "P-1", "property": "electric field gradients and quadrupole couplings", "method": {"name": "r²SCAN", "program": "dft", "known_error": "In our tests on 74 crystals, 83 quadrupole couplings of various elements lay typically 10% from the measured ones, and within 25% four times in five, though small ones can be far off."}, "notes": ["The gradients are for atoms at rest. Vzz is the tensor's principal value of largest size. A coupling is the size of eQVzz/h, for the isotope's tabulated quadrupole moment Q (Stone, IAEA, INDC(NDS)-0833, 2021). A site's number counts its element's sites in the structure's order.", "Spin–orbit coupling is left out, which can move the gradients at and beside Pb. In our tests it moved some heavy elements' by next to nothing, and Bi's in Bi₂Se₃ by over half.", "We haven't compared a gradient at Pb with measurement, so the known error doesn't cover it.", "The remaining notes are on the crystal's structure and ground state.", "The gap in r²SCAN is typically 20 to 30% too narrow, by our tests."], "caution": "Some of these results are doubtful; see the notes after them.", "structure": {"cell": {"a": 5.896, "b": 6.579, "c": 7.257, "alpha": 89.53, "beta": 106.11, "gamma": 95.79}, "sites": [["Ba", "2i", 0.104, 0.2623, 0.123], ["Ba", "2i", 0.195, 0.7877, 0.504], ["Pb", "2i", 0.4034, 0.2857, 0.7708], ["O", "2i", 0.1239, 0.4859, 0.7526], ["O", "2i", 0.1427, 0.0382, 0.8001], ["O", "2i", 0.3382, 0.2099, 0.4671]], "relaxed_in": "r²SCAN", "starting_structure": "a calculated one from the Alexandria database"}, "values": {"sites": {"Ba1": {"Vzz_1e21_V_per_m2": -14.9, "asymmetry": 0.81, "isotope": "137Ba", "quadrupole_coupling_size_MHz": 84.8, "highest_NQR_line_MHz": 46.8}, "Ba2": {"Vzz_1e21_V_per_m2": -9.97, "asymmetry": 0.89, "isotope": "137Ba", "quadrupole_coupling_size_MHz": 56.9, "highest_NQR_line_MHz": 32.0}, "Pb": {"Vzz_1e21_V_per_m2": -40.1, "asymmetry": 0.38}, "O1": {"Vzz_1e21_V_per_m2": 5.51, "asymmetry": 0.1, "Vzz_axis": "towards a neighbouring Pb", "isotope": "17O", "quadrupole_coupling_size_MHz": 3.41, "highest_NQR_line_MHz": 1.02}, "O2": {"Vzz_1e21_V_per_m2": 5.22, "asymmetry": 0.06, "Vzz_axis": "towards a neighbouring Pb", "isotope": "17O", "quadrupole_coupling_size_MHz": 3.23, "highest_NQR_line_MHz": 0.968}, "O3": {"Vzz_1e21_V_per_m2": 5.53, "asymmetry": 0.31, "Vzz_axis": "towards a neighbouring Pb", "isotope": "17O", "quadrupole_coupling_size_MHz": 3.42, "highest_NQR_line_MHz": 1.01}}}, "ground_state": {"method": "r²SCAN", "program": "dft", "energy_above_hull_meV_per_atom": 42, "magnetic_order": "none"}, "notes_on_the_results": {"notes": ["By Löwdin's projections, O1's p orbital along the axis of Vzz holds 1.55 electrons, and the two across it 1.72 each on average; O2's p orbital along the axis of Vzz holds 1.54 electrons, and the two across it 1.72 each on average; O3's p orbital along the axis of Vzz holds 1.55 electrons, and the two across it 1.72 each on average. These counts move charge from anions to cations, so they compare only between sites with like neighbours, and to about 0.03 electron. In our tests an imbalance of under 0.2 electron followed the gradient poorly.", "Where the asymmetry is near 1, Vzz's sign and axis say little."]}, "run_times": {"this_property": ["r²SCAN single point with electric field gradients (12 atoms, 160 k-points): 8 s on 16 vCPUs (Intel Xeon).", "r²SCAN single point (12 atoms, 160 k-points): 14 s on 16 vCPUs (Intel Xeon).", "Together these used 5.9 vCPU-minutes."]}}